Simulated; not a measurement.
{"formula": "CsMgPO4·6H2O", "space_group": "F-43m", "property": "relaxed structure and formation energy", "method": {"name": "r²SCAN", "program": "dft", "known_error": "On oxides and halides in our tests, it missed measured formation enthalpies by 0.07 eV per atom and volumes by 1% on average. Its competing phases and elements may have used one too. Put on one zero, their energies agreed within 0.13 meV per atom in nine of ten, but about one magnetic run in fifty ended in another state."}, "notes": ["The hull is built from a list of measured and predicted phases of these elements, in the same method. Most of those were relaxed by a learned potential and then loosely by DFT, which in a few left the potential's cell as it was.", "The formation energy leaves out zero-point energy, which matters with so much hydrogen.", "A label such as O1 counts that element's sites, in the structure's order.", "The formation energy is relative to bcc Cs, hcp Mg, H₂ molecules, black P (measured enthalpies usually start from red P or else from white P, which lies higher) and O₂ molecules.", "The gap in r²SCAN is typically 20 to 30% too narrow, by our tests."], "structure": {"cell": {"a": 10.019}, "sites": [["Cs", "4a", 0, 0, 0], ["Mg", "4c", 0.25, 0.25, 0.25], ["H", "48h", 0.1922, 0.1922, 0.5117], ["P", "4b", 0.5, 0.5, 0.5], ["O", "16e", 0.5891, 0.5891, 0.5891], ["O", "24g", 0.0439, 0.25, 0.25]], "relaxed_in": "r²SCAN", "before_relaxation": {"source": "a measured one from the Crystallography Open Database", "space_group": "F-43m", "cell": {"a": 10.031}, "sites": [["Cs", "4a", 0, 0, 0], ["Mg", "4c", 0.25, 0.25, 0.25], ["H", "48h", 0.203, 0.203, 0.502], ["P", "4b", 0.5, 0.5, 0.5], ["O", "16e", 0.5886, 0.5886, 0.5886], ["O", "24g", 0.0441, 0.25, 0.25]]}}, "values": {"formation_energy_eV_per_atom": -1.533, "energy_above_hull_meV_per_atom": 0, "cohesive_energy_eV_per_atom": 4.02, "band_gap_eV": 5.33, "gap_is_direct": false, "least_direct_gap_eV": 5.35, "density_g_per_cm3": 2.38, "volume_Å3_per_atom": 10.06, "magnetic_order": "none", "dimensions_of_bonding": 3, "is_polar": false, "nearest_neighbours_Å": {"H–O": 0.99, "P–O": 1.55, "Mg–O": 2.06, "Cs–O": 3.57}, "neighbours": {"Cs": "12 O at 3.57 Å [distorted CsO₁₂ cuboctahedron]", "Mg": "6 O at 2.06 Å [MgO₆ octahedron]", "H": "1 O at 0.99 Å, facing 1 O at 1.65 Å (O–H···O 174°)", "P": "4 O at 1.55 Å", "O1": "1 P at 1.55 Å", "O2": "2 H at 0.99 Å (112° apart), 1 Mg at 2.06 Å and 2 Cs at 3.57 Å"}, "lowest_mixture_of_other_formulas": [{"formula": "H2O", "space_group": "Cmc2_1", "share_of_atoms": 0.36, "formation_energy_eV_per_atom": -1.045, "structure_is_from": "the Materials Project"}, {"formula": "Mg2(PO4)(OH)·3H2O", "space_group": "P2_1/c", "share_of_atoms": 0.36, "formation_energy_eV_per_atom": -1.83, "structure_is_from": "the Materials Project"}, {"formula": "Cs2HPO4·2H2O", "space_group": "P2_1/c", "share_of_atoms": 0.28, "formation_energy_eV_per_atom": -1.72, "structure_is_from": "the Materials Project"}], "energy_above_that_mixture_meV_per_atom": -16}, "measured": ["Measured at 295 K: a = 10.031 Å (Massa et al., Acta Crystallographica C, 2003; COD 2013391). The relaxed volume is 0.4% smaller. In the measured cell, the relaxed fractional coordinates put every atom but H within 0.01 Å of its measured place, and every H within 0.19 Å. A measured place of H is often rough, above all where it was found with X-rays, which hardly see H and put it too near the atom that it is bonded to.", "Measured on CsMgPO4(H2O)6 (phase not stated): density 2.43 g/cm³ (298.55 K).", "Measured: volume 10.09 Å³/atom (295 K, diffraction)."], "notes_on_the_results": {"notes": ["DFT reaches this structure both by itself and after a learned potential has taken the relaxation's first steps. No distortion of lower symmetry was looked for, except any that an order of spins or orbitals brings, so the crystal may be unstable against one.", "Another structure of this formula, a measured one (COD 2218903) in space group P6_3mc, lies 3 meV per atom below the crystal, which counts as a tie, and its volume is about 3% smaller.", "The relaxed crystal is itself among the listed phases, one from the Materials Project, and the Materials Project or the COD lists a sample in its space group.", "No moments survive from a start with parallel spins.", "The band gap is indirect, from L to Γ. The least direct gap lies at Γ."]}, "run_times": {"relaxation_and_ground_state": ["r²SCAN single point, 2 runs (25 atoms, 4×4×4 k-mesh, spin-polarised): 16 s each on 4 vCPUs (AMD EPYC).", "r²SCAN relaxation, 3 runs (25 atoms): from 12 s (3×3×3 k-mesh, 4 steps) to 23 s (4×4×4 k-mesh, 5 steps) on 4 vCPUs (AMD EPYC), summing to 55 s.", "r²SCAN relaxation (25 atoms, 6×6×6 k-mesh, 2 steps): 8 s on 16 vCPUs (AMD EPYC).", "r²SCAN single point with band energies, 2 runs (25 atoms, 4×4×4 k-mesh): 11 s (bands at 5 k-points) and 12 s (bands at 20 k-points) on 4 vCPUs (AMD EPYC).", "Together these used 9.5 vCPU-minutes."]}}